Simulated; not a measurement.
{"formula": "TaRhGe", "space_group": "F-43m", "property": "lattice thermal conductivity", "of": {"temperature_K": 300}, "method": {"name": "the phonons' Boltzmann equation with three-phonon, four-phonon and isotope scattering, and wave-like tunnelling between branches, on forces from r²SCAN", "program": "The DFT code, phono3py 4.13 and FourPhonon 1.3, with our own scripts for the force constants", "known_error": "In our test of r²SCAN near 300 K on 44 crystals that are bonded in three dimensions, it lay typically 13% above single crystals' measured values and 50% above polycrystals', and one in ten was off by a factor of 2."}, "notes": ["The conductivity is a mean over directions, for the perfect lattice as it is at 0 K, whether or not that survives to this temperature.", "The force constants were fitted to the forces in 78 randomly displaced supercells, with Born charges found by perturbation theory with r²SCAN.", "The strongest bonds set the cubic forces' share, which says little of a loosely held atom.", "The carriers' medians are weighted by the heat that each mode carries, and that of the free path needn't be the product of the other two. These medians follow whichever modes still carry the heat, so more scattering can raise them.", "Branches are counted from the lowest at each wavevector.", "The phonons' mesh has 4,913 wavevectors, and a listed mode's share of the heat is that of all its equivalent wavevectors together. The modes nearest Γ also stand for the longer waves that the mesh misses, so their shares, and those of the lowest frequencies, depend on the mesh.", "Tunnelling between branches is in the conductivity, and is left out of the shares of the heat and of the medians.", "The grains' walls are taken to scatter every phonon.", "The crystal is taken as perfectly ordered, and any mixing of its elements on one kind of site, as in a solid solution, would usually lower the conductivity, and greatly if their masses differ widely.", "Wavevectors q are in the reciprocal axes of the conventional cell.", "The values leave out spin–orbit coupling.", "The remaining notes are on the crystal's structure and ground state.", "In an intermetallic compound, boride, carbide or silicide of a transition metal, the gap in r²SCAN can be too wide as well as too narrow."], "structure": {"cell": {"a": 5.935}, "sites": [["Ta", "4a", 0, 0, 0], ["Rh", "4c", 0.25, 0.25, 0.25], ["Ge", "4b", 0.5, 0.5, 0.5]], "relaxed_in": "r²SCAN", "starting_structure": "a calculated one from the Alexandria database"}, "values": {"conductivity_W_per_m_K": 28, "isotopically_pure_conductivity_W_per_m_K": 30, "conductivity_in_100_nm_grains_W_per_m_K": 14, "frequency_below_which_heat_is_carried_in_100_nm_grains_cm-1": {"50%": 100, "90%": 177}, "percent_of_heat_by_the_lowest_three_branches_in_100_nm_grains": 83, "lattice_thermal_diffusivity_mm2_per_s": 13, "isochoric_heat_capacity_MJ_per_m3_K": 2.23, "heat_carriers": {"median_free_path_nm": 75, "median_speed_km_per_s": 2.7, "median_lifetime_ps": 21, "percent_of_heat_capacity_that_carries_half_the_heat": 2.5}, "frequency_below_which_heat_is_carried_cm-1": {"50%": 75, "90%": 156}, "percent_of_heat_by_frequency_cm-1": {"0 to 20": 7, "20 to 40": 19, "40 to 60": 12, "60 to 80": 13, "80 to 100": 15, "100 to 120": 12, "120 to 140": 7, "140 to 160": 4, "160 to 180": 4, "180 to 200": 2, "over 200": 3}, "percent_of_heat_by_branch": {"1": 30, "2": 27, "3": 33, "4": 2, "5": 2, "6": 3, "7 to 9": 2}, "modes_that_carry_the_most_heat": [{"branch": 3, "at": "q = (1/17, 1/17, 1/17)", "equivalent_wavevectors": 8, "frequency_cm-1": 31, "speed_km_per_s": 5.4, "lifetime_ps": 210, "percent_of_heat": 5.1}, {"branch": 3, "at": "q = (2/17, 0, 0)", "equivalent_wavevectors": 6, "frequency_cm-1": 32, "speed_km_per_s": 4.8, "lifetime_ps": 240, "percent_of_heat": 3.3}, {"branch": 1, "at": "q = (3/17, 1/17, 1/17)", "equivalent_wavevectors": 24, "frequency_cm-1": 28, "speed_km_per_s": 2.8, "lifetime_ps": 150, "percent_of_heat": 2.0}, {"branch": 2, "at": "q = (1/17, 1/17, 1/17)", "equivalent_wavevectors": 8, "frequency_cm-1": 14, "speed_km_per_s": 2.5, "lifetime_ps": 400, "percent_of_heat": 2.0}, {"branch": 1, "at": "q = (1/17, 1/17, 1/17)", "equivalent_wavevectors": 8, "frequency_cm-1": 14, "speed_km_per_s": 2.5, "lifetime_ps": 400, "percent_of_heat": 2.0}, {"branch": 3, "at": "q = (3/17, 1/17, 1/17)", "equivalent_wavevectors": 24, "frequency_cm-1": 56, "speed_km_per_s": 5.0, "lifetime_ps": 44, "percent_of_heat": 1.9}, {"branch": 2, "at": "q = (3/17, 1/17, 1/17)", "equivalent_wavevectors": 24, "frequency_cm-1": 31, "speed_km_per_s": 2.8, "lifetime_ps": 130, "percent_of_heat": 1.9}, {"branch": 2, "at": "q = (2/17, 0, 0)", "equivalent_wavevectors": 6, "frequency_cm-1": 20, "speed_km_per_s": 2.9, "lifetime_ps": 340, "percent_of_heat": 1.7}], "heat_capacity_weighted_anharmonic_linewidth_percent_of_frequency": 0.35, "cubic_forces_at_classical_thermal_displacements_percent_of_harmonic": 12, "four_phonon_percent_of_heat_carrying_phonons_scattering": 2, "tunnelling_percent_of_conductivity": 1}, "ground_state": {"method": "r²SCAN", "program": "dft", "energy_above_hull_meV_per_atom": 0, "magnetic_order": "none"}, "notes_on_the_results": {"notes": ["The conductivity would be 3% higher without four-phonon scattering, and 3% lower in the relaxation-time approximation.", "Our own correction for the longest sound waves, which phono3py's mesh samples poorly, gives 8% of the conductivity.", "By the fitted force constants, the lowest optical mode at Γ is 182 cm⁻¹, with 55% of its kinetic energy on Ge and 40% on Ta; and the lowest mode of the waves that double the cell, at L, is 97 cm⁻¹, moving the atoms mostly across the wavevector, with 58% of its kinetic energy on Ta, 31% on Rh and 11% on Ge. A mode can be low because its atoms are heavy, so these shares needn't show which atom is held most loosely.", "A separate calculation of its harmonic spectrum, by frozen waves, found no imaginary mode at its own wavevectors."]}, "run_times": {"this_property": ["Drawing of randomly displaced supercells: 1 s on 4 vCPUs (AMD EPYC).", "r²SCAN single point, 78 runs: from 13 s (18 atoms, 18 k-points) to 70 s (30 atoms, 18 k-points) on 4 vCPUs, summing to 32 min.", "r²SCAN single point, 4 runs (30 atoms): from 17 s (36 k-points) to 24 s (48 k-points) on 16 vCPUs (AMD EPYC), summing to 81 s.", "r²SCAN DFPT permittivity and Born charges with their ground state (3 atoms, 7×7×7 k-mesh, further k-points of its own for the field's response): 10 s on 4 vCPUs (AMD EPYC).", "phono3py and FourPhonon, phonon Boltzmann transport with three-phonon scattering and randomly sampled four-phonon processes, after a fit of force constants to given forces (3 atoms, 4,913 three-phonon q-points): 94 s on 16 vCPUs (AMD EPYC).", "Together these used 2.9 vCPU-hours."]}}